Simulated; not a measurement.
{"formula": "Gd6RuCl10", "space_group": "P-1", "property": "Mössbauer parameters", "of": {"nucleus": "155Gd"}, "method": {"name": "r²SCAN+rVV10", "program": "dft", "known_error": "In our tests its isomer shifts missed 17 measured ones by 0.02 mm/s on average, of a range of 0.7."}, "notes": ["The parameters are for atoms at rest. Velocities are for the γ ray of 86.5 keV. The coupling is eQVzz, for the ground level's tabulated quadrupole moment Q of +1270 mb (Stone, IAEA, INDC(NDS)-0833, 2021). A site's number counts its element's sites in the structure's order.", "The isomer shift is against a source in SmPd₃, from the density at the nucleus by a straight line that is fitted to the measured shifts of 17 sites. Thirteen of those sites are in closely related silicides, and none is in an oxide. In our tests on three metals, Vzz was 0.4 to 1.6 times the measured one.", "Spin–orbit coupling is left out, which can move the gradients at and beside Gd. In our tests it moved some heavy elements' by next to nothing, and Bi's in Bi₂Se₃ by over half.", "The gradients are those of the magnetic state, whose order, uneven filling of the orbitals or slight distortion can give a site a gradient or an asymmetry that the structure's symmetry forbids.", "Where the asymmetry is near 1, the signs and Vzz's axis say little.", "The remaining notes are on the crystal's structure and ground state.", "Without a U, the gap in r²SCAN+rVV10 of a compound with moments on an open d shell can be several times too narrow.", "r²SCAN+rVV10 can choose the wrong magnetic order, or give one to a crystal that really has none."], "caution": "The crystal's structure or ground state is in some doubt; see the notes after the results.", "values": {"sites": {"Gd1": {"isomer_shift_mm_per_s": 0.55, "quadrupole_coupling_mm_per_s": -3.64, "Vzz_1e21_V_per_m2": -8.27, "asymmetry": 0.67, "Vzz_axis": "along its bonds to Cl and Ru"}, "Gd2": {"isomer_shift_mm_per_s": 0.58, "quadrupole_coupling_mm_per_s": 4.24, "Vzz_1e21_V_per_m2": 9.63, "asymmetry": 0.92, "Vzz_axis": "at 85° to its shortest bond (to Ru)"}, "Gd3": {"isomer_shift_mm_per_s": 0.5, "quadrupole_coupling_mm_per_s": -6.26, "Vzz_1e21_V_per_m2": -14.2, "asymmetry": 0.48, "Vzz_axis": "along its bonds to Cl and Ru"}}, "mean_isomer_shift_mm_per_s": 0.54}, "structure": {"cell": {"a": 7.119, "b": 8.821, "c": 8.771, "alpha": 110.85, "beta": 97.15, "gamma": 107.79}, "sites": [["Gd", "2i", 0.0168, 0.6829, 0.889], ["Gd", "2i", 0.1357, 0.0492, 0.7503], ["Gd", "2i", 0.3899, 0.1577, 0.2052], ["Ru", "1a", 0, 0, 0], ["Cl", "2i", 0.0993, 0.3727, 0.8362], ["Cl", "2i", 0.1852, 0.7276, 0.6297], ["Cl", "2i", 0.2585, 0.0763, 0.4587], ["Cl", "2i", 0.3819, 0.4794, 0.2892], ["Cl", "2i", 0.4447, 0.8238, 0.0756]], "relaxed_in": "r²SCAN+rVV10", "starting_structure": "a guess, made by putting other elements into another crystal's structure, and relaxing or resizing it with learned potentials"}, "ground_state": {"method": "r²SCAN+rVV10", "program": "dft", "energy_above_hull_meV_per_atom": 0, "magnetic_order": "antiferromagnetic"}, "notes_on_the_results": {"notes": ["No hyperfine field is given, since in our tests at Eu and Gd its contact part was 3 to 8 times the whole measured field.", "The remaining notes are on the crystal's structure and ground state.", "The ground state leaves out spin–orbit coupling, which is strong on Ru, and can change or remove the moments, and with them the order and any gap."]}, "run_times": {"this_property": ["r²SCAN+rVV10 single point with electric field gradients (34 atoms, 60 k-points, spin-polarised): 4.7 min on 16 vCPUs (Intel Xeon)."]}}